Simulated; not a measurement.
{"formula": "Ti8GaSb2", "space_group": "C2/m", "property": "magnetic ground state among collinear orders", "method": {"name": "r²SCAN", "program": "dft", "known_error": "On metals with no moment on V to Ni or in an f shell in our tests, it told rightly whether a magnet has a net moment or is an antiferromagnet in 4 of 7, gave moments to 7 of 18 that have no magnetic order, and made weak magnets' moments several times too large. Its competing phases and elements may have used any of our builds. Put on one zero, their energies agreed within 0.13 meV per atom in nine of ten, but about one magnetic run in fifty ended in another state."}, "notes": ["The moments are spins alone, and a site's is that within a sphere whose radius is about 0.4 of its atom's shortest bond.", "A label such as Ti1 counts that element's sites, in the structure's order.", "The values with spin–orbit coupling rest on a further run, with no atom moved and the spins started along c. All the others leave it out.", "r²SCAN can give a metal moments that are too large, or that the real one lacks, and can choose the wrong order."], "caution": "Some of these results are doubtful; see the notes after them.", "values": {"magnetic_order": "antiferromagnetic", "kind_of_order_is_decided_in_this_method": true, "net_moment_μB_per_formula_unit": 0.0, "site_moments_μB": {"Ti1": [0.07, -0.07], "Ti2": [0.41, -0.41], "Ti3": [0.86, -0.86], "Ti4": [0.63, -0.63]}, "with_spin_orbit": {"sizes_of_spin_moments_μB": {"Ti": {"from": 0.07, "to": 0.85}}}, "without_it_on_the_same_k_points": {"sizes_of_spin_moments_μB": {"Ti": {"from": 0.07, "to": 0.85}}}, "list_of_orders": [{"order": "spins opposed in half of the Ti2–Ti4 pairs at 2.76 Å, all of the Ti3–Ti4 pairs at 2.90 Å, half of the Ti2–Ti3 pairs at 2.91 Å and all of the Ti4–Ti4 pairs at 3.37 Å", "energy_meV_per_magnetic_atom": -16.9}, {"order": "the ground state's order (spins opposed in half of the Ti2–Ti4 pairs at 2.76 Å, all of the Ti3–Ti4 pairs at 2.90 Å, half of the Ti2–Ti3 pairs at 2.91 Å and none of the Ti4–Ti4 pairs at 3.37 Å)", "energy_meV_per_magnetic_atom": -16.3}, {"order": "spins opposed in all of the Ti3–Ti4 pairs at 2.90 Å and none of the Ti4–Ti4 pairs at 3.37 Å (0.6 μB on only half of the Ti)", "energy_meV_per_magnetic_atom": 0}]}, "structure": {"cell": {"a": 15.521, "b": 3.881, "c": 6.992, "beta": 110.74}, "sites": [["Ti", "4i", 0.0786, 0, 0.4445], ["Ti", "4i", 0.1737, 0, 0.9227], ["Ti", "4i", 0.3593, 0, 0.7938], ["Ti", "4i", 0.4589, 0, 0.2405], ["Ga", "2a", 0, 0, 0], ["Sb", "4i", 0.2926, 0, 0.3372]], "relaxed_in": "r²SCAN", "starting_structure": "a calculated one from the Alexandria database"}, "ground_state": {"method": "r²SCAN", "program": "dft", "energy_above_hull_meV_per_atom": 77}, "notes_on_the_results": {"notes": ["By their coarse meshes of k-points, the list's energies can be several meV off.", "Spins are opposed in all of the Ti3–Ti4 pairs at 2.92 Å and in all at 2.95 Å.", "This is the lowest state found from 25 collinear starts. The list's distances and energies, per magnetic atom, are from rougher runs with fewer k-points, on the structure relaxed from parallel spins. With the two compared states relaxed and with the full k-points, this state lies 20 meV per magnetic atom below the state that parallel spins led to. The order that is lowest in the list has no final run to set against this one, so the pattern of the opposed spins is in doubt. Some spins of a parallel start turned over by themselves, so there is no relaxed parallel state to compare with. The list leaves out further states, from +1.4 up. The atoms that count as magnetic here are half of the Ti.", "In its magnetic order, a distortion strains the crystal by up to 0.3% and shifts atoms by up to 0.01 Å, which is averaged out in the structure that is given."]}}